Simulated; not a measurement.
{"formula": "CsTlFeBr4", "space_group": "P2_1/m", "property": "band gap", "method": {"name": "HSE06, without phonons or spin–orbit coupling, but for the values that name the coupling", "program": "dft", "known_error": "In our tests on 44 magnetic insulators of 3d metals, HSE06 missed the measured gap, mostly an edge of absorption, by 0.7 eV on average, and was usually too wide."}, "notes": ["Whether the gap is direct is judged in the zone of the magnetic cell, which is twice as large as the crystal's primitive cell and folds its bands.", "Excitations within a partly filled d shell can absorb light far below this gap.", "That is with the moments along c, and is only an estimate, since a magnet's band edges may be other states in the two methods.", "The remaining notes are on the crystal's structure and ground state.", "r²SCAN+U+rVV10 can choose the wrong magnetic order, or give one to a crystal that really has none."], "structure": {"cell": {"a": 6.782, "b": 7.436, "c": 10.322, "beta": 112.11}, "sites": [["Cs", "2e", 0.1701, 0.25, 0.4042], ["Tl", "2e", 0.3149, 0.25, 0.9742], ["Fe", "2e", 0.6767, 0.25, 0.7873], ["Br", "2e", 0.8781, 0.25, 0.042], ["Br", "2e", 0.9114, 0.25, 0.6584], ["Br", "4f", 0.4412, 0.5115, 0.729]], "relaxed_in": "r²SCAN+U+rVV10 (U = 2.5 eV on Fe)", "starting_structure": "a calculated one from the Alexandria database"}, "values": {"band_gap_eV": 3.5, "gap_type": "indirect", "least_direct_gap_eV": 3.53, "band_gap_with_spin_orbit_eV": 3.48, "sizes_of_the_largest_moments_within_atomic_spheres_μB": {"Fe": 3.52}}, "ground_state": {"method": "r²SCAN+U+rVV10", "program": "dft", "energy_above_hull_meV_per_atom": 39, "band_gap_eV": 2.85, "band_gap_with_spin_orbit_eV": 2.82, "magnetic_order": "antiferromagnetic"}, "notes_on_the_results": {"notes": ["The gap with spin–orbit coupling is HSE06's, less the 0.02 eV that the coupling takes from the gap in r²SCAN+U+rVV10 on this structure."]}, "run_times": {"this_property": ["HSE06 single point with band energies (28 atoms, 9 k-points, bands at 9 k-points, spin-polarised): 3.3 min on 32 vCPUs (Intel Xeon)."]}}